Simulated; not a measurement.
{"title": "an adsorbed MoCl₂ taking Cl from the terrace, and leaving as MoCl₃, on Mo(110) with 4 Cl on the cell's terrace", "sort": "a metal adatom's uptake of a ligand, and its desorption", "process": "chemical etching, by neutral molecules or atoms in a vacuum, with no ions, light or solvent", "equation": "*MoCl₂ + *Cl → MoCl₃(g)", "notation": "A star marks an atom or group that is bound to the metal, and (g) one molecule in the gas. The adatom is written with every ligand that touches it, whether or not that also touches the terrace.", "surface": "Mo(110), with one Mo adatom as *MoCl₂, and 4 further Cl on the terrace in each cell (3.6 per nm²). A learned potential relaxed 240 arrangements, and DFT 3 of the lowest that have just those ligands on the adatom, a further Cl near it and a whole terrace. The lowest that kept those ligands and the terrace in DFT is used, and another form may be lower.", "series": [{"series": "A metal's adatom takes a ligand from the terrace and desorbs (the element that it takes: Cl; the atoms of that element that it already has: 2; its other ligands, which are O atoms: 0; the atoms of that element on the cell's terrace: 4)", "what_changes": "the metal and its face", "here": "Mo on Mo(110)"}, {"series": "A metal's adatom takes a ligand from the terrace and desorbs (the metal and its face: Mo on Mo(110); the atoms of that element that it already has: 2; its other ligands, which are O atoms: 0; the atoms of that element on the cell's terrace: 4)", "what_changes": "the element that it takes", "here": "Cl"}, {"series": "A metal's adatom takes a ligand from the terrace and desorbs (the metal and its face: Mo on Mo(110); the element that it takes: Cl; its other ligands, which are O atoms: 0; the atoms of that element on the cell's terrace: 4)", "what_changes": "the atoms of that element that it already has", "here": 2}, {"series": "A metal's adatom takes a ligand from the terrace and desorbs (the metal and its face: Mo on Mo(110); the element that it takes: Cl; the atoms of that element that it already has: 2; the atoms of that element on the cell's terrace: 4)", "what_changes": "its other ligands, which are O atoms", "here": 0}, {"series": "A metal's adatom takes a ligand from the terrace and desorbs (the metal and its face: Mo on Mo(110); the element that it takes: Cl; the atoms of that element that it already has: 2; its other ligands, which are O atoms: 0)", "what_changes": "the atoms of that element on the cell's terrace", "here": 4}], "method": {"slab": "The slab was cut from the bulk crystal, with 4 atomic layers. The lowest 2 are held at the bulk's places. For this record DFT relaxed all but the 32 held atoms of the slab's 71 (Mo₆₅Cl₆), in a periodic cell of 10.89 by 10.89 Å at 109° (1.12 nm²) that is 22.5 Å high.", "dft": "Plane-wave PAW DFT, with a cutoff of 510 eV (around which the plane waves fade out), a 3×3 mesh of k-points centred on Γ, Gaussian smearing of 0.2 eV and a dipole correction. Each gas is one molecule in a box, at the same cutoff. Structures were converged on r²SCAN+rVV10's own forces, to 0.03 eV/Å unless a doubt says otherwise, by our optimiser, in which a learned potential only chooses the next point. Each energy is then a single point with a search for lower electronic states, magnetic ones included. The values in rev-vdW-DF2 and RPBE are such single points on r²SCAN+rVV10's structures, and not those methods' own minima or saddles. RPBE has no dispersion term, so can put a state that dispersion binds, as it does a large adsorbed molecule, far too high.", "search": "Paths were searched with the potential PET-MAD (PET-MAD-S 1.6, learned from r²SCAN without spin), with D3(BJ) added. From 8 choices of reacting atoms it relaxed 395 poses with the bonds half made, tried to climb from 46 of them to saddles, and drove the bonds from 40 other starts, and found 40 paths, repeats included. The choices were of these sorts: with Cl pulled along the terrace; with Cl pulled off the terrace. 5 of the lowest paths were then tried in DFT. The record gives the lowest, preferring those without side reactions. Each saddle has a negative curvature in DFT, and was followed down on both sides. A lower path, or another reaction altogether, may exist. Beside those counts, a second search from 59 new starts, with another learned potential, offered DFT three further paths. The path that is given came from it. A further search with the first potential set a terrace's Cl down all around the group, and pulled it in from 7 places where it came to rest. That gave no path, or none that looked clearly better, for DFT to follow.", "zero_point_terms": "They are harmonic, from the vibrations of 9 atoms at and around the reacting bonds, with all the others held.", "warnings": "The optimiser's points go through the program's interface for dynamics, which can warn of a trajectory's energy whenever the search jumps to an unrelated structure. A real change of electronic state at a given structure shows against its single point, and is then listed as a doubt."}, "known_errors": ["This sort of step hasn't been checked against measurements. In a related check of 14 measured bonds of H, O, Cl and I atoms to metals, r²SCAN+rVV10 overbound by a mean 12% (28% in the four with a halogen), where RPBE erred by 5%.", "In 25 such steps whose site and path were searched again, from other seeds and harder, the barrier moved by a mean 0.09 eV (16%). It fell by 0.1 to 0.2 eV in four, and rose by 0.1 to 0.5 eV in six. ", "Energies are electronic ones, extrapolated to no smearing, with no zero-point, thermal or entropy terms and no spin–orbit coupling. They hold for this slab and coverage, and the slab's size wasn't varied for this case.", "The adatom stands for one that a step edge, an ion or earlier etching has supplied, and the cost of making it isn't included. Real metals often etch through a thicker reacted layer, or as dimers and trimers, which weren't calculated."], "doubts": ["The leaving molecule has an open shell, for which semilocal DFT without spin–orbit coupling is less sure. That bears only on the energies to the gas.", "Some of these results are doubtful; see the notes after them."], "reacting_bonds": {"mechanism_searched": "The adatom binds one more Cl, which may also stay bound to the terrace. The path ends at the adsorbed MoCl₃, if that has a minimum, and the desorption is then given only as an energy.", "bonds_to_form": ["Mo65–Cl71"], "bonds_free_to_break_or_stay": ["Mo60–Cl71", "Mo57–Cl71", "Mo56–Cl71"]}, "outcome": "One saddle was found on the path. The step's largest rise is from the surface before the step to the products apart. Another ligand's bond also changes on the way, so the path isn't that of this uptake alone. The barrier counts from before a move of 1.7 Å to the path's start, whose own saddle wasn't located. At the path's end the new ligand is on 3 terrace atoms.", "values": [{"quantity": "barrier, on a path with further reactions", "definition": "The energy of the saddle less that of the surface before the step. The path itself starts 0.65 eV above the latter, and no barrier between those two was calculated.", "eV": {"r²SCAN+rVV10": 1.21, "rev-vdW-DF2": 1.2, "RPBE": 1.3}, "agreement": "The slab's 2 methods with dispersion span 0.01 eV, or 1% of r²SCAN+rVV10's value.", "zero_point_term_to_add_eV": {"r²SCAN+rVV10": -0.03}}, {"quantity": "reverse barrier, with further reactions", "definition": "The energy of the saddle less that of the path's end. It isn't that of the equation as written, since other bonds have changed too (in the path's end, Mo65–Cl66 parted).", "eV": {"r²SCAN+rVV10": 0.11, "rev-vdW-DF2": 0.07, "RPBE": 0.05}, "agreement": "The slab's 2 methods with dispersion span 0.04 eV, or 36% of r²SCAN+rVV10's value.", "zero_point_term_to_add_eV": {"r²SCAN+rVV10": -0.01}}, {"quantity": "largest rise", "definition": "Each method's own largest rise from one state to a later one, between the reactants and the products, among the states that it calculated. In r²SCAN+rVV10 it's from the surface before the step to the products apart.", "eV": {"r²SCAN+rVV10": 6.09, "rev-vdW-DF2": 6.1, "RPBE": 4.11}, "agreement": "The slab's 2 methods with dispersion span 0.01 eV, or 0% of r²SCAN+rVV10's value.", "zero_point_term_to_add_eV": {"r²SCAN+rVV10": -0.05}}, {"quantity": "reaction energy", "definition": "The energy of the products apart less that of the surface before the step. It's negative where the step releases energy. The surface after is the lowest of 3 relaxed forms.", "eV": {"r²SCAN+rVV10": 6.09, "rev-vdW-DF2": 6.1, "RPBE": 4.11}, "agreement": "The slab's 2 methods with dispersion agree on the sign, and span 0.01 eV, or 0% of r²SCAN+rVV10's value. RPBE, without dispersion, has the same sign as r²SCAN+rVV10.", "zero_point_term_to_add_eV": {"r²SCAN+rVV10": -0.05}}, {"quantity": "reaction energy before anything leaves, with further reactions", "definition": "The energy of the path's end less that of the surface before the step. The path's end may not be the adsorbed product's lowest form. It isn't that of the equation as written, since other bonds have changed too (in the path's end, Mo65–Cl66 parted).", "eV": {"r²SCAN+rVV10": 1.1, "rev-vdW-DF2": 1.13, "RPBE": 1.25}, "agreement": "The slab's 2 methods with dispersion agree on the sign, and span 0.03 eV, or 3% of r²SCAN+rVV10's value. RPBE, without dispersion, has the same sign as r²SCAN+rVV10.", "zero_point_term_to_add_eV": {"r²SCAN+rVV10": -0.02}}, {"quantity": "desorption energy of what leaves, with further reactions", "definition": "The energy of the products apart less that of the path's end. It includes the surface's relaxation afterwards, and no barrier to it was searched for. The path's end may not be the adsorbed product's lowest form. It isn't that of the equation as written, since other bonds have changed too (in the path's end, Mo65–Cl66 parted).", "eV": {"r²SCAN+rVV10": 5.0, "rev-vdW-DF2": 4.97, "RPBE": 2.87}, "agreement": "The slab's 2 methods with dispersion agree on the sign, and span 0.03 eV, or 1% of r²SCAN+rVV10's value. RPBE, without dispersion, has the same sign as r²SCAN+rVV10.", "zero_point_term_to_add_eV": {"r²SCAN+rVV10": -0.03}}, {"quantity": "reaction energy to the lowest adsorbed product found", "definition": "The energy of the lowest adsorbed product found, less that of the surface before the step. It came from a later check, which compared the minima that DFT had already met with any new ones that a learned potential proposed and DFT relaxed. No path to it is given. In it the adatom is on 3 terrace atoms, and has Cl at 2.47 Å (on 2 terrace atoms), Cl at 2.51 Å (on 2 terrace atoms) and Cl at 2.78 Å (on 2 terrace atoms).", "eV": {"r²SCAN+rVV10": 0.64, "rev-vdW-DF2": 0.69, "RPBE": 0.77}, "agreement": "The slab's 2 methods with dispersion agree on the sign, and span 0.05 eV, or 8% of r²SCAN+rVV10's value. RPBE, without dispersion, has the same sign as r²SCAN+rVV10."}, {"quantity": "desorption energy from the lowest adsorbed product found", "definition": "The energy of the products apart less that of this adsorbed product. No barrier to it was searched for.", "eV": {"r²SCAN+rVV10": 5.45, "rev-vdW-DF2": 5.41, "RPBE": 3.35}, "agreement": "The slab's 2 methods with dispersion agree on the sign, and span 0.04 eV, or 1% of r²SCAN+rVV10's value. RPBE, without dispersion, has the same sign as r²SCAN+rVV10."}], "notes": ["In the surface after the step the other adsorbed Cl atoms are in the lowest arrangement that was relaxed for this record, so the energies to the gas include their rearranging."], "states": {"about": "All of these are r²SCAN+rVV10's, unless a key names another method. An atom's number is its place in the cell, and a bonded neighbour is any atom within about 1.3 times the sum of the covalent radii, which at a saddle can be a mere contact. Energies count from the surface before the step, with any arriving gas far away. An imaginary wavenumber is from DFT's curvature along a direction that the optimiser's model gave, so its size is a lower limit. Atoms' moments are Hirshfeld's. Where a molecule has no bound empty level, its LUMO is a state of its box. A d band's centre is taken from 10 eV below the Fermi level to 5 eV above. The dipole is the whole cell's, and is positive where its positive end is on top.", "in_order": [{"state": "the surface before the step", "is": "a minimum", "energy_eV": 0.0, "lengths_Å": {"Mo65–Cl71": 4.91, "Mo60–Cl71": 2.5, "Mo57–Cl71": 2.59, "Mo56–Cl71": 2.58}, "bonded_neighbours_Å": {"Mo56": "Cl71 2.58, 10 Mo at 2.63 to 3.21", "Mo57": "Cl71 2.59, 10 Mo at 2.64 to 3.15", "Mo60": "Cl71 2.50, 10 Mo at 2.56 to 3.17", "Mo65": "Cl66 2.37, Cl67 2.37, Mo49 2.46, Mo64 2.46, Mo61 2.94, Mo52 2.96", "Cl71": "Mo60 2.50, Mo56 2.58, Mo57 2.59"}, "bader_charges_e": {"Mo56": 0.14, "Mo57": 0.18, "Mo60": 0.16, "Mo65": 0.49, "Cl71": -0.63}, "work_function_eV": 4.53, "d_band_centres_from_the_fermi_level_eV": {"Mo56": -0.43, "Mo57": -0.51, "Mo60": -0.42, "Mo65": -0.29}, "dipole_e_Å": 0.16}, {"state": "the path's start", "is": "a minimum", "energy_eV": 0.65, "lengths_Å": {"Mo65–Cl71": 3.9, "Mo60–Cl71": 2.57, "Mo57–Cl71": 2.46, "Mo56–Cl71": 3.86}, "other_bonds_since_the_reactants": "Mo49–Cl66, Mo50–Cl66 and Mo61–Cl71 formed"}, {"state": "the saddle", "is": "a saddle", "energy_eV": 1.21, "lengths_Å": {"Mo65–Cl71": 2.92, "Mo60–Cl71": 2.66, "Mo57–Cl71": 2.61, "Mo56–Cl71": 4.22}, "angles_deg": {"Mo60–Cl71–Mo65": 91, "Mo57–Cl71–Mo65": 123, "Mo56–Cl71–Mo65": 131}, "imaginary_wavenumber_per_cm": 103, "bonded_neighbours_Å": {"Mo56": "10 Mo at 2.62 to 3.17", "Mo57": "Cl71 2.61, 10 Mo at 2.63 to 3.17", "Mo60": "10 Mo at 2.59 to 3.15, Cl71 2.66", "Mo65": "Mo64 2.33, Mo49 2.53, Mo61 2.88, Mo52 2.95, Cl67 2.41, Cl66 2.72, Cl71 2.92", "Cl71": "Mo61 2.60, Mo57 2.61, Mo60 2.66, Mo65 2.92"}, "bader_charges_e": {"Mo56": -0.03, "Mo57": 0.16, "Mo60": 0.08, "Mo65": 0.52, "Cl71": -0.67}, "work_function_eV": 4.46, "dipole_e_Å": 0.21, "other_bonds_since_the_reactants": "Mo49–Cl66, Mo50–Cl66 and Mo61–Cl71 formed, and Mo61–Cl66 parted"}, {"state": "the path's end", "is": "a minimum", "energy_eV": 1.1, "lengths_Å": {"Mo65–Cl71": 2.58, "Mo60–Cl71": 2.67, "Mo57–Cl71": 2.67, "Mo56–Cl71": 4.2}, "bonded_neighbours_Å": {"Mo56": "10 Mo at 2.61 to 3.18", "Mo57": "10 Mo at 2.65 to 3.18, Cl71 2.67", "Mo60": "10 Mo at 2.61 to 3.16, Cl71 2.67", "Mo65": "Mo64 2.32, Mo61 2.64, Mo49 2.72, Mo52 3.21, Cl67 2.44, Cl71 2.58", "Cl71": "Mo65 2.58, Mo57 2.67, Mo60 2.67, Mo61 2.68"}, "bader_charges_e": {"Mo56": -0.04, "Mo57": 0.14, "Mo60": 0.1, "Mo65": 0.51, "Cl71": -0.67}, "work_function_eV": 4.42, "dipole_e_Å": 0.24, "other_bonds_since_the_reactants": "Mo49–Cl66, Mo50–Cl66 and Mo61–Cl71 formed, and Mo61–Cl66 and Mo65–Cl66 parted"}, {"state": "the surface after the step", "is": "a minimum", "bonded_neighbours_Å": {"Mo56": "10 Mo at 2.65 to 3.15", "Mo57": "10 Mo at 2.65 to 3.15", "Mo60": "10 Mo at 2.62 to 3.16"}, "bader_charges_e": {"Mo56": -0.05, "Mo57": -0.05, "Mo60": -0.04}, "work_function_eV": 4.55, "dipole_e_Å": 0.17}, {"state": "the leaving gas", "is": "a molecule of MoCl₃", "lengths_Å": {"Mo65–Cl71": 2.24}, "bonded_neighbours_Å": {"Mo65": "Cl66 2.24, Cl71 2.24, Cl67 2.24", "Cl71": "Mo65 2.24"}, "bader_charges_e": {"Mo65": 1.53, "Cl71": -0.51}, "moments_muB": {"molecule": 3.0, "Mo65": 2.71}, "homo_lumo_gap_eV": {"r²SCAN+rVV10": 1.81}}]}, "structures": {"about": "Positions in Å of the reacting groups and the atoms that hold them, with the vacuum along +z. The minima and saddles are r²SCAN+rVV10's. The slab is periodic in its plane, so two bonded atoms may be printed a cell apart.", "the path's start": "Mo49 3.69 5.06 12.63; Mo50 2.76 7.67 12.69; Mo52 4.61 2.54 12.68; Mo56 7.28 2.57 12.54; Mo57 -1.82 5.16 12.58; Mo60 -0.88 2.54 12.66; Mo61 0.86 5.11 12.74; Mo64 1.85 2.53 12.60; Mo65 3.03 3.47 14.49; Cl66 2.40 5.78 14.77; Cl67 4.76 1.99 15.20; Cl71 -0.80 4.21 14.61", "the saddle": "Mo49 3.60 5.09 12.64; Mo50 2.76 7.67 12.78; Mo52 4.58 2.53 12.71; Mo56 7.24 2.59 12.58; Mo57 -1.77 5.15 12.64; Mo60 -0.88 2.54 12.66; Mo61 0.89 5.14 12.54; Mo64 1.84 2.50 12.55; Mo65 2.49 3.70 14.44; Cl66 3.31 6.25 14.90; Cl67 4.45 2.54 15.26; Cl71 -0.36 4.24 14.64", "the path's end": "Mo49 3.59 5.11 12.66; Mo50 2.75 7.70 12.76; Mo52 4.55 2.56 12.73; Mo56 7.26 2.59 12.56; Mo57 -1.76 5.15 12.62; Mo60 -0.87 2.55 12.67; Mo61 0.93 5.15 12.59; Mo64 1.85 2.48 12.52; Mo65 2.11 3.72 14.46; Cl66 3.48 6.39 14.82; Cl67 4.27 2.86 15.23; Cl71 -0.41 4.21 14.71"}, "notes_on_the_results": {"doubts": ["The path's start lies 0.65 eV above the surface before the step. No path up to it was converged, so a higher saddle may lie there.", "By the path's end, Mo65–Cl66 parted too. The equation doesn't show that, and the energies include it."]}, "run_times": ["search for an adatom's site with the learned potential PET-MAD and D3(BJ), 2 runs (71 atoms): 397 to 600 s each on 16 vCPUs (AMD EPYC).", "r²SCAN+rVV10 relaxation, with the learned potential PET-MAD choosing the steps, 11 runs (67 to 71 atoms): 115 to 339 s each on 16 vCPUs (AMD EPYC, AMD EPYC 9755, Intel Xeon).", "r²SCAN+rVV10 single point, with a search for lower electronic states, 14 runs (67 to 71 atoms): 479 to 2,264 s each on 16 vCPUs (AMD EPYC, AMD EPYC 9755, Intel Xeon).", "r²SCAN+rVV10 relaxations of a molecule in the DFT code, from several shapes and spins (4 atoms): 1,713 s on 8 vCPUs (AMD EPYC).", "starts for a second search with the learned potential PET-MAD and D3(BJ), 2 runs (71 atoms): 207 to 339 s each on 8 vCPUs (AMD EPYC).", "searches for saddles and their ends with a learned potential, and not DFT, 2 runs (71 atoms): 14 to 48 s each on one shared H100.", "single points on a second search's paths with the learned potential PET-MAD and D3(BJ), 2 runs (71 atoms): 55 to 97 s each on 4 vCPUs (AMD EPYC, Intel Xeon).", "search for the step's paths with the learned potential PET-MAD and D3(BJ), 2 runs (71 atoms): 1,001 to 1,413 s each on 16 vCPUs (AMD EPYC).", "r²SCAN+rVV10 search for saddles and their ends in the DFT code, with the learned potential PET-MAD choosing the steps (71 atoms): 1,756 s on 16 vCPUs (AMD EPYC).", "relaxations with the learned potential PET-MAD and D3(BJ) (67 atoms): 284 s on 8 vCPUs (AMD EPYC).", "r²SCAN+rVV10 relaxation of a molecule in the DFT code, with the learned potential PET-MAD choosing the steps, 2 runs (4 atoms): 33 to 55 s each on 8 vCPUs (AMD EPYC).", "r²SCAN+rVV10 single point of a molecule in the DFT code, with a search for lower electronic states, 2 runs (4 atoms): 26 to 37 s each on 8 vCPUs (AMD EPYC).", "rev-vdW-DF2 single point of a molecule in the DFT code, with a search for lower electronic states (4 atoms): 24 s on 8 vCPUs (AMD EPYC).", "RPBE single point of a molecule in the DFT code, with a search for lower electronic states (4 atoms): 14 s on 8 vCPUs (AMD EPYC).", "rev-vdW-DF2 single point, with a search for lower electronic states, 2 runs (71 atoms): 329 to 465 s each on 16 vCPUs (AMD EPYC, AMD EPYC 9755).", "RPBE single point, with a search for lower electronic states, 2 runs (71 atoms): 333 to 594 s each on 16 vCPUs (AMD EPYC, AMD EPYC 9755).", "rev-vdW-DF2 single points on 3 structures in the DFT code, with a search for lower electronic states (71 atoms): 905 s on 16 vCPUs (AMD EPYC).", "RPBE single points on 3 structures in the DFT code, with a search for lower electronic states (71 atoms): 1,820 s on 16 vCPUs (Intel Xeon).", "r²SCAN+rVV10 force constants by finite differences in the DFT code, 4 runs (67 to 71 atoms): 1,118 to 2,655 s each on 16 vCPUs (AMD EPYC, Intel Xeon).", "r²SCAN+rVV10 force constants by finite differences in the DFT code (4 atoms): 170 s on 8 vCPUs (AMD EPYC).", "search for paths from an adatom's other sides with the learned potential PET-MAD and D3(BJ) (71 atoms): 822 s on 16 vCPUs (AMD EPYC)."]}